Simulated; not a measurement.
{"formula": "Na3LiAg4Cl8", "space_group": "R-3m", "property": "electric field gradients and quadrupole couplings", "method": {"name": "r²SCAN", "program": "dft", "known_error": "In our tests on 74 crystals, 83 quadrupole couplings of various elements lay typically 10% from the measured ones, and within 25% four times in five, though small ones can be far off."}, "notes": ["The gradients are for atoms at rest. Vzz is the tensor's principal value of largest size. A coupling is the size of eQVzz/h, for the isotope's tabulated quadrupole moment Q (Stone, IAEA, INDC(NDS)-0833, 2021). A site's number counts its element's sites in the structure's order.", "The remaining notes are on the crystal's structure and ground state.", "r²SCAN puts Cu's and Ag's filled d levels too high, so such a compound's gap is typically 1 to 2 eV too narrow, and can close."], "caution": "Some of these results are doubtful; see the notes after them.", "structure": {"cell": {"a": 7.854, "c": 19.014}, "sites": [["Na", "9d", 0.5, 0, 0.5], ["Li", "3b", 0, 0, 0.5], ["Ag", "3a", 0, 0, 0], ["Ag", "9e", 0.5, 0, 0], ["Cl", "6c", 0, 0, 0.2502], ["Cl", "18h", 0.1627, 0.8373, 0.5815]], "relaxed_in": "r²SCAN", "starting_structure": "a calculated one from the Alexandria database"}, "values": {"sites": {"Na": {"Vzz_1e21_V_per_m2": 0.099, "asymmetry": 0.87, "isotope": "23Na", "quadrupole_coupling_size_MHz": 0.248, "highest_NQR_line_MHz": 0.139}, "Li": {"Vzz_1e21_V_per_m2": 0.0}, "Ag1": {"Vzz_1e21_V_per_m2": 0.31, "asymmetry": 0.32}, "Ag2": {"Vzz_1e21_V_per_m2": -0.5, "asymmetry": 0.76}, "Cl1": {"Vzz_1e21_V_per_m2": -0.32, "asymmetry": 0.01, "Vzz_axis": "along c", "isotope": "35Cl", "quadrupole_coupling_size_MHz": 0.631, "highest_NQR_line_MHz": 0.315}, "Cl2": {"Vzz_1e21_V_per_m2": 1.17, "asymmetry": 0.28, "Vzz_axis": "along its bonds to Ag and Li", "isotope": "35Cl", "quadrupole_coupling_size_MHz": 2.31, "highest_NQR_line_MHz": 1.17}}}, "ground_state": {"method": "r²SCAN", "program": "dft", "energy_above_hull_meV_per_atom": 18, "magnetic_order": "none"}, "notes_on_the_results": {"notes": ["By Löwdin's projections, Cl1's p orbital along the axis of Vzz holds 1.90 electrons, and the two across it 1.90 each on average; Cl2's p orbital along the axis of Vzz holds 1.89 electrons, and the two across it 1.90 each on average. These counts move charge from anions to cations, so they compare only between sites with like neighbours, and to about 0.03 electron. In our tests an imbalance of under 0.2 electron followed the gradient poorly.", "At Li, Vzz is under 0.005 in size, and is counted as zero.", "Where the asymmetry is near 1, Vzz's sign and axis say little.", "The remaining notes are on the crystal's structure and ground state.", "The crystal's relaxation began in space group C2/m with 16 atoms in the primitive cell, and ended within 0.03 Å of the higher symmetry of space group R-3m."]}, "run_times": {"this_property": ["r²SCAN single point with electric field gradients (16 atoms, 5×5×5 k-mesh): 12 s on 16 vCPUs (Intel Xeon).", "r²SCAN single point (16 atoms, 5×5×5 k-mesh): 13 s on 16 vCPUs (Intel Xeon).", "Together these used 6.7 vCPU-minutes."]}}